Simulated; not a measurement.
{"formula": "LiAlO2", "space_group": "P4_12_12", "property": "relaxed structure and ground state", "method": {"name": "BEEF-vdW", "program": "VASP 6.6.1", "in_general": "The crystal is relaxed with density functional theory in VASP, a plane-wave PAW code, using BEEF-vdW, a nonlocal van der Waals functional that was trained on molecules, solids and surfaces, with spin. DFT starts from a learned potential's guess (PET-MAD or PET-OMat) where that lies near the starting structure, and from the starting structure too where the guess goes far. A few collinear magnetic orders are tried wherever a moment survives, and the relaxation keeps the starting symmetry unless such an order lowers it. All this is at 0 K, for perfectly ordered crystals, without zero-point energy, spin–orbit coupling or a Hubbard U. VASP gives the energies, forces and stresses, and our own optimiser moves the atoms and the cell, with the stress corrected for the finite cutoff."}, "values": {"volume_Å3_per_atom": 10.79, "density_g_per_cm3": 2.54, "formation_energy_eV_per_atom": -2.789, "band_gap_eV": 4.85, "least_direct_gap_eV": 4.85, "magnetic_order": "none"}, "structure": {"cell": {"a": 5.235, "c": 6.299}, "sites": [["Li", "4a", 0.1855, 0.1855, 0], ["Al", "4a", 0.8237, 0.8237, 0], ["O", "8b", 0.1626, 0.7917, 0.9784]], "relaxed_in": "BEEF-vdW", "starting_structure": "a measured one from the Crystallography Open Database", "before_relaxation": {"space_group": "P4_12_12", "cell": {"a": 5.159, "c": 6.27}, "sites": [["Li", "4a", 0.1864, 0.1864, 0], ["Al", "4a", 0.8261, 0.8261, 0], ["O", "8b", 0.1631, 0.7903, 0.9774]]}}, "measured": ["Measured at 345 K: a = 5.159 Å and c = 6.270 Å (Wiedemann et al., Chemistry of Materials, 2016; COD 4002659). The relaxed volume is 3.4% larger. In the measured cell, the relaxed fractional coordinates put every atom within 0.02 Å of its measured place."], "notes_on_the_results": {"notes": ["Relaxed LiAlO₂: space group P4_12_12, 16 atoms in the primitive cell, 10.79 Å³ per atom, 2.54 g/cm³", "Neighbours: Li has 4 O (2 at 1.97 and 2 at 2.07 Å) [LiO₄, with angles of 84, 111 and 122°]. Al has 4 O (2 at 1.77 and 2 at 1.79 Å) [AlO₄ tetrahedron, angles 101 to 112°]. O has 2 Al at 1.77 and 1.79 Å (124° apart) and 2 Li at 1.97 and 2.07 Å. The shortest Li–Al distance is 2.68 Å, Li–Li 3.13 Å and Al–Al 3.15 Å.", "Formation energy: −2.789 eV per atom, from bcc Li (space group Im-3m), fcc Al (space group Fm-3m) and O₂ molecules.", "Magnetism: no moments survive from a start with parallel spins.", "Band gap (BEEF-vdW): 4.85 eV, direct, at Γ."]}, "run_times": {"this_calculation": ["VASP, BEEF-vdW single point, 2 runs (16 atoms): 29 s (108 k-points) and 36 s (36 k-points, spin-polarised, light settings) on 32 vCPUs.", "The learned potential PET-OMat, finite-difference Hessian to precondition DFT's relaxation (16 atoms): 9 s on 4 vCPUs (Intel Xeon).", "VASP, BEEF-vdW relaxation (16 atoms, 36 k-points, 3 steps): 60 s on 32 vCPUs (Intel Xeon).", "VASP, BEEF-vdW single point with band energies (16 atoms, 54 k-points, bands at 45 k-points): 34 s on 32 vCPUs (AMD EPYC).", "Together these used 85 vCPU-minutes."]}}